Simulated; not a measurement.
{"formula": "ScZr4N", "space_group": "C2/c", "property": "relaxed structure and formation energy", "method": {"name": "r²SCAN", "program": "dft", "known_error": "On alloys and other crystals with few anions or none in our tests, it missed measured formation enthalpies by 0.05 eV per atom and volumes by 1.5% on average. Its competing phases and elements may have used one too. Put on one zero, their energies agreed within 0.13 meV per atom in nine of ten, but about one magnetic run in fifty ended in another state."}, "notes": ["A learned potential took the relaxation's first steps, and DFT finished it. No distortion of lower symmetry was looked for, except any that an order of spins or orbitals brings, so the crystal may be unstable against one.", "The hull is built from a list of measured and predicted phases of these elements, in the same method. Most of those were relaxed by a learned potential and then loosely by DFT, which in a few left the potential's cell as it was.", "In our tests the cohesive energies of 22 transition metals missed by 0.4 eV per atom on average, and a compound carries its elements' errors in proportion.", "The states at the Fermi level are averaged over about 0.1 eV.", "A label such as Zr1 counts that element's sites, in the structure's order.", "The formation energy is relative to hcp Sc (ferromagnetic in r²SCAN, unlike the real metal; the moments lower it by about 40 meV per atom), ω-Zr (lower in r²SCAN than its usual form) and N₂ molecules.", "Our list of phases has no other structure of this formula, so none was compared."], "structure": {"cell": {"a": 14.46, "b": 5.606, "c": 6.203, "beta": 103.92}, "sites": [["Sc", "4e", 0, 0.082, 0.25], ["Zr", "8f", 0.1046, 0.4271, 0.9482], ["Zr", "8f", 0.204, 0.0686, 0.6689], ["N", "4c", 0.25, 0.25, 0]], "relaxed_in": "r²SCAN", "before_relaxation": {"source": "a calculated one from the Alexandria database", "space_group": "C2/c", "cell": {"a": 14.437, "b": 5.641, "c": 6.2, "beta": 104.22}, "sites": [["Sc", "4e", 0, 0.0832, 0.25], ["Zr", "8f", 0.1034, 0.4237, 0.9495], ["Zr", "8f", 0.2038, 0.0715, 0.6637], ["N", "4c", 0.25, 0.25, 0]]}}, "values": {"formation_energy_eV_per_atom": -0.667, "energy_above_hull_meV_per_atom": 64, "cohesive_energy_eV_per_atom": 5.93, "band_gap_eV": 0.0, "states_at_fermi_level_per_eV_per_atom": 0.96, "unenhanced_sommerfeld_coefficient_mJ_per_K2_per_mol_of_atoms": 2.26, "density_g_per_cm3": 5.77, "volume_Å3_per_atom": 20.34, "magnetic_order": "none", "dimensions_of_bonding": 3, "is_polar": false, "nearest_neighbours_Å": {"Zr–N": 2.24, "Sc–Zr": 3.22}, "neighbours": {"Sc": "10 Zr at 3.22 to 3.43 Å and 2 Sc at 3.24 Å [anticuboctahedron]", "Zr1": "1 N at 2.28 Å, 9 Zr at 3.13 to 3.41 Å and 3 Sc (1 at 3.24, 1 at 3.30 and 1 at 3.32 Å)", "Zr2": "2 N at 2.24 and 2.25 Å (137° apart), 10 Zr at 3.13 to 3.41 Å and 2 Sc at 3.22 and 3.43 Å", "N": "6 Zr (2 at 2.24, 2 at 2.25 and 2 at 2.28 Å) [NZr₆ octahedron]"}, "lowest_mixture_of_other_formulas": [{"formula": "Zr", "share_of_atoms": 0.417}, {"formula": "Sc5ZrN6", "space_group": "C2/m", "share_of_atoms": 0.333, "formation_energy_eV_per_atom": -2.178, "structure_is_from": "Alexandria"}, {"formula": "ScZr8", "space_group": "P6/mmm", "share_of_atoms": 0.25, "formation_energy_eV_per_atom": -0.02, "structure_is_by_analogy": true}], "energy_above_that_mixture_meV_per_atom": 64}, "notes_on_the_results": {"notes": ["No lower state came from starting with parallel or opposed spins."]}, "run_times": {"relaxation_and_ground_state": ["The learned potential PET-MAD, first guess at the structure, which DFT may not use (12 atoms): 14 s on 4 vCPUs (AMD EPYC).", "r²SCAN single point, 3 runs (12 atoms): from 14 s (162 k-points, light settings) to 33 s (48 k-points, spin-polarised) on 4 vCPUs (AMD EPYC), summing to 63 s.", "r²SCAN single point, 16 runs: from 8 s (12 atoms, 240 k-points, light settings) to 48 s (24 atoms, 120 k-points, spin-polarised, light settings) on 16 vCPUs (AMD EPYC), summing to 5.2 min.", "r²SCAN relaxation (12 atoms, 200 k-points, 6 steps): 18 s on 16 vCPUs (AMD EPYC).", "r²SCAN single point with band energies (12 atoms, 216 k-points, bands at 258 k-points): 18 s on 16 vCPUs (AMD EPYC).", "Together these used 98 vCPU-minutes."]}}